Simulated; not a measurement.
{"material": "amorphous Si₅₆Al₃₇Zr₇ oxynitride with 6% N", "family": "silicate glasses and oxynitrides", "design": {"base": "Si", "second": "Al", "second_percent": 37, "third": "Zr", "third_percent": 7, "fourth": null, "fourth_percent": 0, "nitrogen": 6}, "nominal_atomic_percent": {"Al": 13.4, "N": 3.83, "O": 59.97, "Si": 20.27, "Zr": 2.53}, "method": "The learned potential PET-MAD-S 1.6 cooled 6 melts of about 100 atoms (starting temperature 3700 to 4300 K) at 82 to 95 K/ps, with its pressure corrected to DFT's, to 45% of their starting temperature, and then to 300 K in a few ps. r²SCAN+rVV10 then relaxed each glass's atoms and volume at 0 K. Springs kept the hot anions from pairing. So fast a quench leaves more disorder than a real glass has, and the composition may really crystallise or unmix. VASP then calculated the cells in r²SCAN+rVV10 at one k-point, without spin. A learned potential proposes how the ions follow a strain or a field, and directions in which it slides are pinned. That can leave one cell's modulus a fifth too high. The moduli are Voigt's averages, an upper bound. Neighbours are counted within 1.32 times the cation's usual distance to its three nearest anions, and their means are over the cations. The mean bond length averages each kind of bond's median. The formation energy is from the elements' crystals and molecules, with no correction. The electrons' responses are plain r²SCAN's. The spectrum is of independent electrons on a finer mesh, with the empty bands raised by HSE06's shift. Tauc's line is fitted where α is 30,000 to 200,000 per cm, and no gap is given where it ends well below the cells' lowest transitions. The index is at 633 nm, from ε∞ in a finite field, with that spectrum's dispersion.", "check_against_measurements": {"summary": "Against measurements on dense films and bulk glasses of oxides and oxynitrides, this method's mean error, and its root-mean-square error in a change, were: density 1% low and 5% (45 cases); Young's modulus 18% low and 21% (29 cases); index 1% high and 3% (34 cases); dielectric constant κ 3% low and 37% (76 cases); Tauc gap 13% low and 23% (31 cases, and 1 with no value). Over amorphous materials of all sorts, they were 1% high and 2% for 50 bond lengths, and 1% high and 13% for 53 coordination numbers. No formation energy or thermal conductivity was compared.", "properties": {"density": {"bar": "met", "least_change_taken_as_resolved": "12%"}, "Young's modulus": {"bar": "missed, with an error in a change of 21% (23% among films), against a bar of 11% and 64% for predicting no change", "least_change_taken_as_resolved": "26%"}, "refractive index": {"bar": "missed, with an error in a change of 4.1% among films, against a bar of 3.5% and 19% for predicting no change", "least_change_taken_as_resolved": "7%"}, "dielectric constant κ": {"bar": "missed, with an error in a change of 37% (45% among films), against a bar of 15% and 90% for predicting no change", "least_change_taken_as_resolved": "45%"}, "Tauc gap": {"bar": "missed, with an error in a change of 23%, against a bar of 9% and 39% for predicting no change", "least_change_taken_as_resolved": "26%"}, "mean bond length": {"bar": "missed, with an error in a change of 2.7% among films, against a bar of 2% and 22% for predicting no change", "least_change_taken_as_resolved": "4%"}, "mean coordination number": {"bar": "missed, with an error in a change of 13% (15% among films), against a bar of 10% and 69% for predicting no change", "least_change_taken_as_resolved": "17%"}}}, "density_g_per_cm3": {"mean": 2.868, "standard_error": 0.05, "cells": 6}, "youngs_modulus_gpa": {"mean": 101.293, "standard_error": 4.899, "cells": 6}, "refractive_index": {"mean": 1.644, "standard_error": 0.011, "cells": 4}, "static_dielectric_constant": {"mean": 6.485, "standard_error": 0.054, "cells": 4}, "tauc_gap_ev": {"mean": 5.659, "standard_error": 0.109, "cells": 4}, "mean_coordination": {"mean": 4.284, "standard_error": 0.025, "cells": 6}, "mean_bond_length_angstrom": {"mean": 1.744, "standard_error": 0.002, "cells": 6}, "formation_energy_ev_per_atom": {"mean": -2.93, "standard_error": 0.01, "cells": 6}, "neighbours": {"Al": {"N": {"number": 0.222, "median_distance_angstrom": 1.867}, "O": {"number": 4.198, "median_distance_angstrom": 1.802}}, "N": {"Al": {"number": 0.783, "median_distance_angstrom": 1.867}, "Si": {"number": 2.087, "median_distance_angstrom": 1.708}, "Zr": {"number": 0.217, "median_distance_angstrom": 2.064}}, "O": {"Al": {"number": 0.942, "median_distance_angstrom": 1.802}, "Si": {"number": 1.222, "median_distance_angstrom": 1.625}, "Zr": {"number": 0.227, "median_distance_angstrom": 2.115}}, "Si": {"N": {"number": 0.393, "median_distance_angstrom": 1.708}, "O": {"number": 3.615, "median_distance_angstrom": 1.625}}, "Zr": {"N": {"number": 0.333, "median_distance_angstrom": 2.064}, "O": {"number": 5.467, "median_distance_angstrom": 2.115}}}, "spectrum": {"note": "Near and below the gap it includes the defect states that so fast a quench leaves.", "photon_energy_ev": [4.7, 5.2, 5.7, 6.2, 6.7, 7.2, 7.7, 8.2, 8.7], "epsilon_2": [0.001, 0.036, 0.143, 0.132, 0.241, 0.583, 0.816, 0.996, 1.211]}, "notes_on_the_results": {"remarks": ["HSE06's highest filled and lowest empty levels at Γ, which may be a defect's, lie 4.89, 4.46, 4.99, 4.84 eV apart in the cells. It puts the six levels on each side of the gap 1.14 eV further apart, on average, than r²SCAN does.", "Tauc's line is fitted to the cells' mean r²SCAN spectrum of independent electrons, raised by that much, where α is 30,000 to 200,000 cm⁻¹. α first reaches 10,000 cm⁻¹ at 5.65 eV and 100,000 cm⁻¹ at 7.05 eV.", "The cells' own indices are 1.628, 1.662, 1.664, 1.622, and those cells' mean density is 2.914 g/cm³."]}, "run_times": ["melt and quench on the learned potential PET-MAD-S 1.6, 6 runs (97 to 102 atoms): 5,489 to 7,896 s each on 4 vCPUs (AMD EPYC).", "r²SCAN+rVV10 relaxation in VASP, 6 runs (97 to 102 atoms): 290 to 812 s each on 16 vCPUs (AMD EPYC, Intel Xeon).", "r²SCAN response to a field in VASP, 4 runs (97 to 102 atoms): 696 to 1,567 s each on 16 vCPUs (AMD EPYC, Intel Xeon).", "r²SCAN+rVV10 force constants in VASP, 4 runs (97 to 102 atoms): 381 to 509 s each on 16 vCPUs (AMD EPYC, Intel Xeon).", "r²SCAN+rVV10 elastic constants in VASP, 6 runs (97 to 102 atoms): 522 to 974 s each on 16 vCPUs (AMD EPYC, Intel Xeon).", "HSE06 levels in VASP, 4 runs (97 to 102 atoms): 92 to 144 s each on 16 vCPUs (AMD EPYC, Intel Xeon).", "r²SCAN optical spectrum in VASP, 4 runs (97 to 102 atoms): 427 to 615 s each on 16 vCPUs (AMD EPYC, Intel Xeon).", "r²SCAN response to a field in VASP (again, by damped steps, as the Born charges had missed their sum rule) (102 atoms): 1,159 s on 16 vCPUs (Intel Xeon)."]}